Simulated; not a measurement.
{"formula": "Cs2LiInF6", "space_group": "Fm-3m", "property": "relaxed structure and formation energy", "method": {"name": "r²SCAN", "program": "dft", "known_error": "On oxides and halides in our tests, it missed measured formation enthalpies by 0.07 eV per atom and volumes by 1% on average. Its competing phases and elements may have used any of our builds. Put on one zero, their energies agreed within 0.13 meV per atom in nine of ten, but about one magnetic run in fifty ended in another state."}, "notes": ["A learned potential took the relaxation's first steps, and DFT finished it. No distortion of lower symmetry was looked for, except any that an order of spins or orbitals brings, so the crystal may be unstable against one.", "The hull is built from a list of measured and predicted phases of these elements, in the same method. Most of those were relaxed by a learned potential and then loosely by DFT, which in a few left the potential's cell as it was.", "The formation energy is relative to bcc Cs, bcc Li, tetragonal In and F₂ molecules.", "Our list of phases has no other structure of this formula, so none was compared.", "The relaxed crystal is itself among the listed phases, one from the Materials Project.", "The gap of a halide in r²SCAN is typically 25 to 35% too narrow, by our tests."], "values": {"formation_energy_eV_per_atom": -2.998, "energy_above_hull_meV_per_atom": 24, "cohesive_energy_eV_per_atom": 4.06, "band_gap_eV": 6.4, "gap_is_direct": false, "least_direct_gap_eV": 6.44, "density_g_per_cm3": 5.08, "volume_Å3_per_atom": 16.39, "magnetic_order": "none", "dimensions_of_bonding": 3, "is_polar": false, "nearest_neighbours_Å": {"In–F": 2.1, "Li–F": 2.24, "Cs–F": 3.07}, "neighbours": {"Cs": "12 F at 3.07 Å [CsF₁₂ cuboctahedron]", "Li": "6 F at 2.24 Å [LiF₆ octahedron]", "In": "6 F at 2.10 Å [InF₆ octahedron]", "F": "1 In at 2.10 Å, 1 Li at 2.24 Å and 4 Cs at 3.07 Å"}, "shortest_distances_of_other_pairs_Å": {"Cs–Li": 3.76, "Cs–In": 3.76}, "lowest_mixture_of_other_formulas": [{"formula": "Cs2InF5", "space_group": "Pnma", "share_of_atoms": 0.8, "formation_energy_eV_per_atom": -2.984, "structure_is_by_analogy": true}, {"formula": "LiF", "space_group": "Fm-3m", "share_of_atoms": 0.2, "formation_energy_eV_per_atom": -3.171, "structure_is_from": "the Materials Project"}], "energy_above_that_mixture_meV_per_atom": 24}, "structure": {"cell": {"a": 8.688}, "sites": [["Cs", "8c", 0.25, 0.25, 0.25], ["Li", "4a", 0, 0, 0], ["In", "4b", 0.5, 0.5, 0.5], ["F", "24e", 0.2578, 0, 0]], "relaxed_in": "r²SCAN", "before_relaxation": {"source": "a calculated one from the Materials Project", "space_group": "Fm-3m", "cell": {"a": 8.861}, "sites": [["Cs", "8c", 0.25, 0.25, 0.25], ["Li", "4a", 0, 0, 0], ["In", "4b", 0.5, 0.5, 0.5], ["F", "24e", 0.2589, 0, 0]]}}, "notes_on_the_results": {"notes": ["Through its 6 F, Li shares corners with 6 In. Through its 6 F, In shares corners with 6 Li. That count leaves out Cs.", "No moments survive from a start with parallel spins.", "The band gap is indirect, from a point near k = (0.44, 0.44, 0.05) to Γ. The least direct gap lies at Γ. Here k is in the reciprocal axes of the conventional cell."]}, "run_times": {"relaxation_and_ground_state": ["r²SCAN single point, 2 runs (10 atoms): 6 s (6×6×6 k-mesh) and 8 s (4×4×4 k-mesh, spin-polarised) on 4 vCPUs (Intel Xeon).", "r²SCAN relaxation (10 atoms, 4×4×4 k-mesh, 3 steps): 8 s on 4 vCPUs (Intel Xeon).", "r²SCAN single point with band energies, 2 runs (10 atoms, 4×4×4 k-mesh): 6 s (bands at 13 k-points) and 7 s (bands at 33 k-points) on 4 vCPUs (Intel Xeon).", "Together these used 2.3 vCPU-minutes."]}}